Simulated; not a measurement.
{"formula": "Na2La2Ti3O10", "space_group": "I4/mmm", "property": "Seebeck coefficient against doping and temperature", "of": {"carriers": "electrons"}, "method": {"name": "Boltzmann equation at a constant relaxation time, on HSE06's bands with spin–orbit coupling, as our own script fitted them to its levels and r²SCAN's", "program": "The DFT code and BoltzTraP2 26.3.1", "known_error": "In our only tests with gaps over 1 eV in r²SCAN, on three oxides and TiCoSb, whose gaps reach 2.2 eV, it fell short of all 14 measured coefficients, typically by a third. Our checks add no k-points between the lines that a note describes, so a value can occasionally be off by several times what they show, above all where many bands cross near an edge, as in a supercell."}, "notes": ["Each mass is that of one parabolic band with as many electrons and the same conductivity or Seebeck coefficient.", "While one sign of carrier conducts, the coefficient depends on how the relaxation time changes with energy, and not on its length. The second set of values has scattering in proportion to the density of states, which in doped crystals missed measurements by more, nearly always falling short, and sometimes had the wrong sign.", "The highest power factor is sought among the dopings of 10¹⁷ to 10²¹ per cm³ that give the coefficient the carriers' own sign, and leave the Fermi level within 0.5 eV of the gap.", "Doping only moves the Fermi level in the static crystal's bands, which is crude at 10²¹ per cm³. Phonon drag and polarons are left out, and whether the crystal can be so doped or so heated isn't calculated.", "The remaining notes are on the crystal's structure and ground state.", "The gap in r²SCAN is typically 20 to 30% too narrow, by our tests."], "caution": "Some of these results are doubtful; see the notes after them.", "structure": {"cell": {"a": 3.843, "c": 28.59}, "sites": [["Na", "4e", 0, 0, 0.2886], ["La", "4e", 0, 0, 0.4246], ["Ti", "2a", 0, 0, 0], ["Ti", "4e", 0, 0, 0.1485], ["O", "4c", 0, 0.5, 0], ["O", "4e", 0, 0, 0.0674], ["O", "4e", 0, 0, 0.2092], ["O", "8g", 0, 0.5, 0.134]], "relaxed_in": "r²SCAN", "starting_structure": "a measured one from the Crystallography Open Database"}, "values": {"net_doping_per_cm3": [1e+18, 1e+19, 1e+20, 1e+21], "seebeck_coefficient_microvolt_per_K": {"300 K": [-466, -267, -80, null], "600 K": [-525, -326, -131, null], "900 K": [-560, -362, -166, null]}, "seebeck_coefficient_with_scattering_by_density_of_states_microvolt_per_K": {"300 K": [-464, -265, -75, null], "600 K": [-519, -320, -124, null], "900 K": [-551, -352, -154, null]}, "seebeck_coefficient_by_axis_microvolt_per_K": {"a": {"300 K": [-466, -267, -80, null], "600 K": [-525, -326, -131, null], "900 K": [-560, -362, -166, null]}, "c": {"300 K": [null, null, null, null], "600 K": [null, null, null, null], "900 K": [null, null, null, null]}}, "conductivity_over_relaxation_time_1e18_per_ohm_m_s": {"300 K": [0.046, 0.46, 4.4, null], "600 K": [0.044, 0.44, 4.3, null], "900 K": [0.043, 0.43, 4.2, null]}, "conductivity_over_relaxation_time_by_axis_1e18_per_ohm_m_s": {"a": {"300 K": [0.069, 0.69, 6.7, null], "600 K": [0.067, 0.66, 6.4, null], "900 K": [0.064, 0.64, 6.2, null]}, "c": {"300 K": [null, null, null, null], "600 K": [null, null, null, null], "900 K": [null, null, null, null]}}, "fermi_level_above_the_conduction_band_bottom_eV": {"300 K": [-0.09, -0.03, 0.08, null], "600 K": [-0.21, -0.09, 0.07, null], "900 K": [-0.35, -0.17, 0.05, null]}, "conductivity_mass_in_electron_masses": {"300 K": [0.61, 0.62, 0.64, null], "600 K": [0.63, 0.64, 0.66, null], "900 K": [0.66, 0.66, 0.68, null]}, "seebeck_mass_in_electron_masses": {"300 K": [0.81, 0.78, 0.6, null], "600 K": [0.64, 0.63, 0.55, null], "900 K": [0.56, 0.56, 0.51, null]}, "highest_power_factor_over_relaxation_time_1e10_W_per_m_K2_s": {"300 K": 4.1, "600 K": 7.9, "900 K": 11}, "doping_at_that_power_factor_per_cm3": {"300 K": 3e+19, "600 K": 6e+19, "900 K": 1e+20}, "seebeck_coefficient_at_that_power_factor_microvolt_per_K": {"300 K": -169, "600 K": -172, "900 K": -169}, "gap_of_these_bands_eV": 3.65}, "ground_state": {"method": "r²SCAN", "program": "dft", "energy_above_hull_meV_per_atom": 6, "magnetic_order": "none"}, "notes_on_the_results": {"notes": ["The bands are r²SCAN's, corrected by a fit to HSE06's own levels at 48 k-points. Near the edges the fit misses a point that is left out of it by about 8 meV, on average.", "The bands have a gap of 3.65 eV, against a gap of 2.59 eV in r²SCAN with spin–orbit coupling. HSE06 places f bands only roughly, so these results would be unreliable if the narrow f bands of La lay near a band edge, which this calculation doesn't tell.", "The sums count the calculated bands' states within 1.2 eV of the band edges, with BoltzTraP2's limit on the Fermi function's argument (fd._FD_XMAX) set to 60. For the second set, our script finds the mean squared velocity at each energy in bins of 0.005 meV, on up to eight randomly shifted k-meshes.", "BoltzTraP2 interpolated the bands from 438 k-points that symmetry leaves distinct, and misses further points near the edges by about 1 meV. The crystal's lattice planes lie up to 14.3 Å apart, so each k-point near a band edge was put on a line of 16 across the zone, at right angles to those planes. As a check, the sums were repeated with lines of half as many, and with a Fourier series that is smoother from one line to the next, each time with other random shifts. That changes the given tables of Seebeck coefficients and conductivities by 3% or less, with a coefficient's size taken as at least 86 μV/K and at most 500. Any that it changes by over 5%, or doesn't give, is null, as is an axis's coefficient wherever its conductivity is. So is any mass or power factor that rests on one, or itself changes by over 10%, or whose best doping isn't settled. The values along an axis are null wherever it conducts under 2% as well as the best, since the fit's errors of a few meV can exceed the bands' own dispersion along it.", "A Seebeck coefficient is also null where the Fermi level would lie over 0.5 eV beyond the gap, which wasn't calculated.", "The values without an axis are for grains of all orientations side by side. It can conduct under 5% as well along c as it does at best, so the coefficient there is of little use."]}, "run_times": {"this_property": ["r²SCAN+SOC single point with band energies, 6 runs (17 atoms, 49 k-points): from 5 s (bands at 6 k-points) to 31 s (bands at 101 k-points) on 16 vCPUs, summing to 1.7 min.", "Gaussian-process model of a hybrid's correction to the bands, 4 runs: 2 s each on 4 vCPUs, summing to 8 s.", "HSE06+SOC single point with band energies, 3 runs (17 atoms, 25 k-points, light settings): from 1.9 min (bands at 12 k-points) to 4.4 min (bands at 18 k-points) on 16 vCPUs (Intel Xeon), summing to 9.2 min.", "r²SCAN+SOC single point with band energies, 3 runs (17 atoms, 49 k-points): from 30 s to 75 s (both of those: bands at 104 k-points) on 16 vCPUs (Intel Xeon), summing to 2.3 min.", "BoltzTraP2, band interpolation and Boltzmann transport, 3 runs (17 atoms, 16 bands): from 22 s (241 irreducible k-points) to 35 s (438 irreducible k-points) on 4 vCPUs (AMD EPYC), summing to 88 s.", "Together these used 3.6 vCPU-hours."]}}